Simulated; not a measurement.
{"series": "Ni(tmeda)Cl2* + Si* → Ni(tmeda)Cl* + SiCl* (tmeda is tetramethylethylenediamine, C6H16N2), on the clean faces of conductors", "what_changes": "the face", "about": "These values are gathered from the members' own records, and the series may have further members that aren't given here. A pair of members is compared in the methods that have both. The methods disagree on it if two put it in opposite orders, each by more than any stated margin, and it's otherwise too close to tell if one is within that margin. Signs are counted likewise. A percentage is null where the mean size is within the margin. Agreement between methods doesn't show that they're right.", "quantities": [{"quantity": "the reaction's energy, in eV", "methods_and_checks": ["Plane-wave PAW DFT. rev-vdW-DF2 made the structures and vibrations, from starts that learned potentials proposed, and r²SCAN+rVV10, optB88-vdW and RPBE are single points on those structures. optB88-vdW is close kin to rev-vdW-DF2, so their agreement shows little, and RPBE has no dispersion, so it binds large fragments too weakly. A star marks what is adsorbed. Each fragment is alone in its cell on a clean face, where a film that grows is crowded and rough. Energies are electronic, with no zero-point energy unless they say so. Against 9 binding energies of H, O and small molecules on Ru, Rh and Ir, derived from measurements, the mean absolute error was 0.33 eV (29% of the mean size) in rev-vdW-DF2, 0.49 (43%) in r²SCAN+rVV10, 0.33 (29%) in optB88-vdW and 0.29 (25%) in RPBE. In rev-vdW-DF2, all of them were too strong. RPBE's error is mostly that of NH₃ and two alkanes, which it binds too weakly or not at all. In rev-vdW-DF2, 7 differences between them of over 0.2 eV (0.61 on average) were 25% off, and 100% had the right sign. So rev-vdW-DF2 missed our pass mark (0.2 eV and 25%, with differences under 50% off and 85% right in sign). Trends between faces are barely tested. No measured case had a halogen, a precursor or a large ligand, or was on Mo or a compound. In all 26 whole reactions that were checked against tabulated enthalpies (of metal halides, carbonyls and RuO₄), all four methods put the way from the gaseous precursor to the film too far uphill, by a mean 1.6 to 1.9 eV a molecule (47% to 57% of the mean size). Their spread doesn't show this error, and how it's shared among the steps is unknown."], "members": [{"member": "Ni(111)", "note": "Ni(tmeda)Cl2* is taken as it lands from the gas, with no full bond from its Ni to the slab. A form with one may be much lower, and may be the one in which it lands on another face.", "rev-vdW-DF2": -1.14, "r²SCAN+rVV10": -0.93, "optB88-vdW": -1.11, "RPBE": -1.35}, {"member": "NiSi(010)", "rev-vdW-DF2": -0.73, "r²SCAN+rVV10": -0.73, "optB88-vdW": -0.76, "RPBE": -0.84}, {"member": "NiSi(111)", "rev-vdW-DF2": -1.98, "r²SCAN+rVV10": -1.84, "optB88-vdW": -1.81, "RPBE": -1.72}, {"member": "NiSi₂(111)", "note": "Ni(tmeda)Cl2* is taken as it lands from the gas, with no full bond from its Ni to the slab. A form with one may be much lower, and may be the one in which it lands on another face.", "rev-vdW-DF2": -1.21, "r²SCAN+rVV10": -1.0, "optB88-vdW": -1.08, "RPBE": -0.86}, {"member": "δ-Ni₂Si(100)", "note": "Ni(tmeda)Cl2* is taken as it lands from the gas, with no full bond from its Ni to the slab. A form with one may be much lower, and may be the one in which it lands on another face. Si* moves an atom of the slab by 0.76 Å, so it doesn't simply lie on the face as that was cut.", "rev-vdW-DF2": -1.16, "r²SCAN+rVV10": -1.18, "optB88-vdW": -1.0, "RPBE": -0.97}], "agreement": {"margin": 0.05, "all methods but RPBE": {"on_each_member's_sign": {"agree": 5, "disagree": 0}, "on_each_pair's_order": {"agree": 7, "disagree": 2, "too_close_to_tell": 1}}, "all methods": {"on_each_member's_sign": {"agree": 5, "disagree": 0}, "on_each_pair's_order": {"agree": 6, "disagree": 3, "too_close_to_tell": 1}}, "r²SCAN+rVV10 against rev-vdW-DF2": {"on_each_member's_sign": {"agree": 5, "disagree": 0}, "on_each_pair's_order": {"agree": 8, "disagree": 0, "too_close_to_tell": 2}, "mean_difference": 0.108, "mean_absolute_difference_as_percent_of_the_mean_size": 9.3, "mean_absolute_difference_in_changes_between_members_as_percent_of_their_mean_size": 26.1}, "optB88-vdW against rev-vdW-DF2": {"on_each_member's_sign": {"agree": 5, "disagree": 0}, "on_each_pair's_order": {"agree": 7, "disagree": 0, "too_close_to_tell": 3}, "mean_difference": 0.092, "mean_absolute_difference_as_percent_of_the_mean_size": 8.4, "mean_absolute_difference_in_changes_between_members_as_percent_of_their_mean_size": 20.6}, "RPBE against rev-vdW-DF2": {"on_each_member's_sign": {"agree": 5, "disagree": 0}, "on_each_pair's_order": {"agree": 6, "disagree": 1, "too_close_to_tell": 3}, "mean_difference": 0.096, "mean_absolute_difference_as_percent_of_the_mean_size": 18.0, "mean_absolute_difference_in_changes_between_members_as_percent_of_their_mean_size": 58.0}}}, {"quantity": "the barrier, as the rise from the reactants to the highest of them, the top and the products, in eV", "methods_and_checks": ["Plane-wave PAW DFT. rev-vdW-DF2 made the structures and vibrations, from starts that learned potentials proposed, and r²SCAN+rVV10, optB88-vdW and RPBE are single points on those structures. optB88-vdW is close kin to rev-vdW-DF2, so their agreement shows little, and RPBE has no dispersion, so it binds large fragments too weakly. A star marks what is adsorbed. Each fragment is alone in its cell on a clean face, where a film that grows is crowded and rough. Energies are electronic, with no zero-point energy unless they say so. Against 15 barriers of small molecules on Ru, Rh, Ir and NiAl, derived from measurements (three are those of functionals that match molecular beams, one of them RPBE), the mean absolute error was 0.41 eV (46% of the mean size) in rev-vdW-DF2, 0.50 (55%) in r²SCAN+rVV10, 0.35 (39%) in optB88-vdW and 0.16 (18%) in RPBE. On average rev-vdW-DF2 put the 7 from the gas 0.56 eV (77%) too low, the 5 splittings on the surface 0.29 eV (31%) too low and the 3 recombinations 0.28 eV (22%) too high. In rev-vdW-DF2, 29 differences between them of over 0.2 eV (0.87 on average) were 58% off, and 86% had the right sign. So rev-vdW-DF2 missed our pass mark (0.2 eV and 25%, with differences under 50% off and 85% right in sign). RPBE met it. Trends between faces are barely tested. No measured case had a halogen, a precursor or a large ligand, or was on Mo or a silicide. In all 26 whole reactions that were checked against tabulated enthalpies (of metal halides, carbonyls and RuO₄), all four methods put the way from the gaseous precursor to the film too far uphill, by a mean 1.6 to 1.9 eV a molecule (47% to 57% of the mean size). Their spread doesn't show this error, and how it's shared among the steps is unknown."], "members": [{"member": "Ni(111)", "note": "On the lowest proposed path DFT couldn't converge this step's saddle, so the barrier is only an estimate, which may be too high or too low. Ni(tmeda)Cl2* is taken as it lands from the gas, with no full bond from its Ni to the slab. A form with one may be much lower, and may be the one in which it lands on another face. ", "rev-vdW-DF2": 0.0, "r²SCAN+rVV10": 0.0, "optB88-vdW": 0.0, "RPBE": 0.05}, {"member": "NiSi(010)", "note": "On the lowest proposed path DFT couldn't converge this step's saddle, so the barrier is only an estimate, which may be too high or too low. Further bonds part past its top. The minimum just before the top, with the reactants side by side, lies 0.24 eV below them apart, so the barrier from there is that much higher. ", "rev-vdW-DF2": 0.13, "r²SCAN+rVV10": 0.06, "optB88-vdW": 0.1, "RPBE": 0.09}, {"member": "NiSi(111)", "note": "On the lowest proposed path DFT couldn't converge this step's saddle, so the barrier is only an estimate, which may be too high or too low. Further bonds part past its top. The top moves an atom of the slab by 0.81 Å, so it doesn't simply lie on the face as that was cut. ", "r²SCAN+rVV10": 1.82, "optB88-vdW": 1.47, "RPBE": 1.49}, {"member": "NiSi₂(111)", "note": "Further bonds part past its top. Ni(tmeda)Cl2* is taken as it lands from the gas, with no full bond from its Ni to the slab. A form with one may be much lower, and may be the one in which it lands on another face.", "rev-vdW-DF2": 0.72, "r²SCAN+rVV10": 0.69, "optB88-vdW": 0.73, "RPBE": 0.67}, {"member": "δ-Ni₂Si(100)", "note": "Ni(tmeda)Cl2* is taken as it lands from the gas, with no full bond from its Ni to the slab. A form with one may be much lower, and may be the one in which it lands on another face. Si* moves an atom of the slab by 0.76 Å, so it doesn't simply lie on the face as that was cut. The top moves an atom of the slab by 0.78 Å, so it doesn't simply lie on the face as that was cut.", "rev-vdW-DF2": 0.81, "r²SCAN+rVV10": 0.61, "optB88-vdW": 0.83, "RPBE": 1.03}]}]}